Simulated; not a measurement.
{"formula": "LaCu5P3", "space_group": "Cmcm", "property": "orbital make-up of the electronic states", "method": {"name": "r²SCAN, with Löwdin's projections of the states", "program": "our DFT code", "known_error": "In our tests on 61 crystals, our DFT code and VASP agreed within 0.05 eV on a centre and 1 point on a share nine times in ten, but another choice of orbitals often changes a share by 10 to 60% of itself, and typically moves a centre by 0.1 eV, or by 0.3 for an early metal's d and 0.7 for a metal's p."}, "notes": ["Our DFT code projects the states on free atoms' orbitals, made orthogonal by Löwdin's method, and our own script averages over energy, so counts and shares are approximate.", "A shell's centre is the mean energy of the middle 80% of its filled states, over all its element's atoms, and its marks are the means around their 10% and 90% points. Its count includes its share of the bonds, so a formally empty shell has one too.", "Energies are from the Fermi level, and states are counted down to −12 eV, or −17 for La 5d and P 3p. A shell may have gaps between its marks, so its centre is a mean and needn't be a level. Weight in a distant band can pull a mark far out, and the centre too.", "Densities of states are of both spins, and are converged to about 5%, except beside narrow peaks and in dips. Those at the Fermi level are averaged over about 0.1 eV, so beside a steep edge they take in its tail.", "The rest of the states lies in shells that aren't named, such as most elements' outer s, or in no orbital, as between the atoms. Most metals' empty p shells aren't projected on, so their neighbours' counts and shares take in part of that weight.", "The d shell of La is wide enough to take in part of the neighbours' states, so its weight in the filled states and at the Fermi level can be too high.", "The f shell of La is empty in the free atom, so its count is mixed in from other states, and its weight in the filled states and at the Fermi level depends much on the projection."], "structure": {"cell": {"a": 3.835, "b": 12.182, "c": 11.501}, "sites": [["La", "4c", 0, 0.1659, 0.25], ["Cu", "4a", 0, 0, 0], ["Cu", "8f", 0, 0.1909, 0.5608], ["Cu", "8f", 0, 0.4438, 0.1437], ["P", "4c", 0, 0.8841, 0.25], ["P", "8f", 0, 0.3783, 0.5524]], "relaxed_in": "r²SCAN", "starting_structure": "a calculated one from the Alexandria database"}, "values": {"filled_shells": {"La 5d": {"electrons_per_atom": 2.2, "centre_eV": -3.52, "lower_mark_eV": null, "upper_mark_eV": -0.8}, "La 4f": {"electrons_per_atom": 0.3, "centre_eV": -1.77, "lower_mark_eV": -5.4, "upper_mark_eV": -0.2}, "Cu 3d": {"electrons_per_atom": 9.7, "centre_eV": -3.58, "lower_mark_eV": -5.2, "upper_mark_eV": -2.2}, "P 3p": {"electrons_per_atom": 4.1, "centre_eV": -4.27, "lower_mark_eV": -7.0, "upper_mark_eV": -0.9}}, "states_at_the_fermi_level_per_eV_per_atom": 0.25, "mean_states_per_eV_per_atom_in_ranges_from_the_fermi_level": {"−1.5 to 0 eV": 0.42, "−0.3 to 0 eV": 0.3, "0 to 0.3 eV": 0.24, "0 to 1.5 eV": 0.22}, "shares_at_the_fermi_level_percent": {"P 3p": 47, "Cu 3d": 27, "La 5d": 9, "La 4f": 5, "the rest": 12}, "states_at_the_fermi_level_per_eV_per_atom_of_its_element": {"La 5d": 0.2, "La 4f": 0.11, "Cu 3d": 0.13, "P 3p": 0.36}}, "ground_state": {"method": "r²SCAN", "program": "our DFT code", "energy_above_hull_meV_per_atom": 2, "magnetic_order": "none"}, "notes_on_the_results": {"notes": ["Part of La 5d lies far down, among the s bands, which pull its lower mark down to −9.7 eV, so that isn't given as a value.", "Within 1.5 eV of the Fermi level the density of states, per eV and atom and averaged over about 0.1 eV, is highest (0.54) at −1.00 eV. Within 1.5 eV of the Fermi level it is lowest (0.086) at +0.70 eV."]}, "run_times": {"this_property": ["Our DFT code, r²SCAN single point with density of states (18 atoms, 300 k-points, 1,944-point k-mesh for the density of states): 76 s on 16 vCPUs (AMD EPYC)."]}}